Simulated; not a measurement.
{"formula": "CuAsS", "space_group": "Pnma", "property": "dilute substitutional solute", "of": {"solute": "Sn"}, "method": {"name": "r²SCAN supercell, relaxed in a fixed cell and corrected for its strain", "program": "dft", "known_error": "In pure non-magnetic metals, plain r²SCAN missed 22 measured heats of solution by 0.13 eV on average and up to 0.5, 32 changes of volume by 0.6 Å³ and up to 3.8, with transition metals' the worst, and 18 bindings with a vacancy by 0.07 eV and up to 0.2, and all three heats at saturation were 0.3 to 0.7 eV too high; no compound was checked."}, "notes": ["One atom of Sn took the place of one of As or S or Cu in a supercell of 48 atoms that repeats every 9.3 Å, and the atoms were relaxed in the fixed cell. Each of three unlike sites was calculated.", "The remaining notes are on the crystal's structure and ground state.", "r²SCAN puts Cu's and Ag's filled d levels too high, so such a compound's gap is typically 0.6 to 1.1 eV too narrow, and can close."], "caution": "Some of these results are doubtful; see the notes after them.", "structure": {"cell": {"a": 11.34, "b": 3.77, "c": 5.41}, "sites": [["Cu", "4c", 0.1741, 0.25, 0.0672], ["As", "4c", 0.0134, 0.25, 0.3487], ["S", "4c", 0.3318, 0.25, 0.3273]], "relaxed_in": "r²SCAN", "starting_structure": "a measured one from the Crystallography Open Database"}, "values": {"replaces": "As", "heat_of_solution_from_its_element_eV": -0.15, "chemical_potential_of_the_replaced_atom_for_that_heat_from_its_element_eV": -0.06, "heat_of_solution_at_saturation_eV": 0.57, "change_of_volume_Å3_per_solute_atom": 7.6}, "ground_state": {"method": "r²SCAN", "program": "dft", "energy_above_hull_meV_per_atom": 0, "magnetic_order": "none"}, "notes_on_the_results": {"notes": ["Its heat of solution on As is −0.15 eV, counted from grey Sn (space group Fd-3m), so dissolving it gives off heat. That is for the growth of the host that favours the solute most, with a chemical potential, counted from the element at 0 K, of −0.06 eV for As, in equilibrium with elemental Cu and solid Cu₉As₄S₁₂ (structure by analogy). The heat would be 1.48 eV on S and 1.88 eV on Cu, in the growth that favours each. So those differences needn't be site preferences. The Sn prefers the site of As to that of S by 1.68 eV where the host is grown poorest in As, the site of As to that of S by 1.58 eV where it is poorest in S, and the site of As to that of S by 1.73 eV where it is poorest in Cu. At saturation the heat on As is 0.57 eV, with chemical potentials, counted from the elements at 0 K, of −0.67 eV for Sn and −0.01 eV for As, in equilibrium with elemental Cu, solid CuAs₁₀ (structure by analogy) and solid Cu₃SnS₄ from Alexandria. That heat depends on how stable solid CuAs₁₀ and solid Cu₃SnS₄ really are, for which only a predicted structure was used. The higher the heat at saturation, the less dissolves. r²SCAN puts grey tin about 0.1 eV too low beside the metal, which raises a heat that is counted from it.", "With the Sn on As, relaxing moves the nearest atoms: 1 S by 0.19 Å outwards; 1 Cu by 0.23 Å outwards; 2 As by 0.09 Å outwards. The Sn ends 0.11 Å off the site, and as nearest neighbours has 1 S at 2.47 Å, 1 Cu at 2.50 Å and 2 As at 2.67 Å. By the cell's stress and the host's bulk modulus, each atom of Sn would swell the crystal by 7.6 Å³, or 40% of a mean atom's volume. For the fixed cell's strain, 0.01 eV has been taken off its energy there. This state has no moments, and no run started with one on the solute.", "On S the Sn would change the volume by +12.8 Å³, and has 3 Cu at 2.53 to 2.56 Å and 1 As at 2.62 Å. On Cu it would change the volume by +19.8 Å³, ends 0.59 Å off the site, and has 3 S at 2.63 to 2.81 Å and 1 As at 2.94 Å.", "No site between the atoms was calculated. Each cell was relaxed again after the Sn had been pushed 0.3 Å off its place, so that no symmetry could hold it. That gained no more than 0.02 eV. A lower form may still have been missed. Zero-point motion and the entropy of vibrations are left out.", "Only the neutral solute was calculated. The host's bands only touch or overlap slightly, so the real crystal may have a gap, and a charged solute may then cost less."]}, "run_times": {"this_property": ["Choice of a supercell: 2 s on 16 vCPUs (Intel Xeon).", "r²SCAN single point (12 atoms, 720 k-points): 18 s on 16 vCPUs (AMD EPYC).", "r²SCAN single point, 8 runs: from 13 s (12 atoms, 720 k-points) to 2.4 min (48 atoms, 180 k-points) on 16 vCPUs (AMD EPYC), summing to 9.9 min.", "r²SCAN relaxation in a fixed cell, 9 runs (48 atoms, 16 k-points): from 35 s (5 steps) to 72 s (7 steps) on 16 vCPUs (AMD EPYC), summing to 7.7 min.", "Together these used 4.8 vCPU-hours.", "Its runs, timed or not, include those on the perfect crystal, but not any shared ones behind its elements' energies and its competing phases."]}}